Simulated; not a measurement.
{"formula": "Sc2Pd9Sb", "space_group": "P4/mmm", "property": "Mössbauer parameters", "of": {"nucleus": "121Sb"}, "method": {"name": "r²SCAN", "program": "dft", "known_error": "In our tests its isomer shifts missed 16 measured ones by 0.5 mm/s on average, and its quadrupole couplings missed 83 measured ones of various elements, three of them Sb's, by 10% in the median."}, "notes": ["The parameters are for atoms at rest. Velocities are for the γ ray of 37.13 keV. The coupling is eQVzz, for the ground level's tabulated quadrupole moment Q of −543 mb (Stone, IAEA, INDC(NDS)-0833, 2021).", "The isomer shift is against InSb, from the density at the nucleus by a straight line that is fitted to the measured shifts of 16 sites. In our tests that line put InSb itself at +0.47 mm/s, and not at zero. How well it ranks similar crystals hasn't been tested.", "Spin–orbit coupling is left out, which can move the gradients at and beside Sb. In our tests it moved some heavy elements' by next to nothing, and Bi's in Bi₂Se₃ by over half."], "caution": "Some of these results are doubtful; see the notes after them.", "values": {"sites": {"Sb": {"isomer_shift_mm_per_s": 0.37, "quadrupole_coupling_mm_per_s": -1.12, "Vzz_1e21_V_per_m2": 2.56, "asymmetry": 0, "Vzz_axis": "along c"}}}, "structure": {"cell": {"a": 3.99, "c": 11.944}, "sites": [["Sc", "2g", 0, 0, 0.3378], ["Pd", "1c", 0.5, 0.5, 0], ["Pd", "2e", 0, 0.5, 0.5], ["Pd", "2h", 0.5, 0.5, 0.3322], ["Pd", "4i", 0, 0.5, 0.1675], ["Sb", "1a", 0, 0, 0]], "relaxed_in": "r²SCAN", "starting_structure": "a calculated one from the Alexandria database"}, "ground_state": {"method": "r²SCAN", "program": "dft", "energy_above_hull_meV_per_atom": 3, "magnetic_order": "none"}, "notes_on_the_results": {"notes": ["At Sb, a coarser mesh of k-points changes the quadrupole coupling by 0.06 mm/s.", "By Löwdin's projections, Sb's valence shell holds 1.63 s and 3.10 p electrons, of which the p orbital along the axis of Vzz holds 1.02 electrons, and the two across it 1.04 each on average. These counts move charge from anions to cations, so they compare only between sites with like neighbours, and to about 0.03 electron. In our tests an imbalance of under 0.2 electron followed the gradient poorly. In a few test crystals an s electron was worth about −19 mm/s of shift, and a p electron +1."]}, "run_times": {"this_property": ["r²SCAN single point with electric field gradients (12 atoms, 968 k-points): 13 s on 16 vCPUs (AMD EPYC).", "r²SCAN single point with electric field gradients (12 atoms, 486 k-points): 29 s on 4 vCPUs (AMD EPYC).", "r²SCAN single point (12 atoms, 486 k-points): 41 s on 4 vCPUs (AMD EPYC).", "Together these used 8.1 vCPU-minutes."]}}